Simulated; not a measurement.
{"formula": "TiIrAs", "space_group": "F-43m", "property": "electronic permittivity and Born charges", "method": {"name": "HSE06 perturbation theory, with the ions held, on the structure from r²SCAN", "program": "dft", "known_error": "In our tests of HSE06 on 19 crystals without moments, the electronic permittivity was typically 2% from the measured one, and at worst 35% too low."}, "notes": ["The indices and the reflectance, at normal incidence, hold well below the gap and above the vibrations, and the polarisability is by Clausius and Mossotti's relation.", "The structure's stability wasn't tested in HSE06.", "The values leave out spin–orbit coupling.", "The remaining notes are on the crystal's structure and ground state.", "The gap in r²SCAN is typically 20 to 30% too narrow, by our tests.", "With spin–orbit coupling a gap in r²SCAN is usually too narrow, so it needn't be nearer the real one than the gap without."], "caution": "Some of these results are doubtful; see the notes after them.", "structure": {"cell": {"a": 5.901}, "sites": [["Ti", "4a", 0, 0, 0], ["Ir", "4c", 0.25, 0.25, 0.25], ["As", "4b", 0.5, 0.5, 0.5]], "relaxed_in": "r²SCAN", "starting_structure": "a calculated one from the Open Quantum Materials Database"}, "values": {"electronic_permittivity": 15.2, "refractive_index": 3.9, "principal_refractive_indices": [3.899, 3.899, 3.899], "birefringence": 0.0, "reflectance_below_the_gap": 0.35, "electronic_polarisability_Å3_per_formula_unit": 10.1, "electronic_permittivity_tensor": [[15.2, 0, 0], [0, 15.2, 0], [0, 0, 15.2]], "born_charges_e": [{"site": "Ti", "mean": 3.3}, {"site": "Ir", "mean": -5.28}, {"site": "As", "mean": 1.98}]}, "ground_state": {"method": "r²SCAN", "program": "dft", "energy_above_hull_meV_per_atom": 0, "magnetic_order": "none"}, "notes_on_the_results": {"notes": ["Where the gap without exact exchange is narrow or closed, as it is here, HSE06's electronic permittivity can be far off."]}, "run_times": {"this_property": ["HSE06 single point (3 atoms, 6×6×6 k-mesh): 8 s on 16 vCPUs (AMD EPYC).", "HSE06 DFPT permittivity and Born charges with their ground state (3 atoms, 6×6×6 k-mesh, further k-points of its own for the field's response): 24 s on 16 vCPUs (AMD EPYC).", "Together these used 8.5 vCPU-minutes."]}}